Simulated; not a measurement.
{"formula": "Na3BeO3", "space_group": "P2_1/c", "property": "band gap", "method": {"name": "HSE06, without phonons or spin–orbit coupling", "program": "dft", "known_error": "We have no test on such magnets, and in our tests on 44 magnetic insulators of 3d metals HSE06 missed the measured gap by 0.7 eV on average."}, "notes": ["The least direct gap is taken within one spin.", "HSE06's band edges were sought on its k-mesh, at points where the ground state's bands lie at or near their edges, and where its own levels pointed to a narrower gap. So a place that symmetry doesn't fix is usually taken from those bands, and is only rough.", "Coordinates of k are in the reciprocal axes of the conventional cell.", "The remaining notes are on the crystal's structure and ground state.", "r²SCAN can choose the wrong magnetic order, or give one to a crystal that really has none."], "structure": {"cell": {"a": 6.525, "b": 5.435, "c": 9.026, "beta": 94.93}, "sites": [["Na", "4e", 0.0571, 0.1381, 0.1461], ["Na", "4e", 0.3388, 0.6903, 0.8022], ["Na", "4e", 0.3794, 0.2109, 0.9297], ["Be", "4e", 0.1438, 0.5792, 0.0513], ["O", "4e", 0.0857, 0.0608, 0.3901], ["O", "4e", 0.2597, 0.6556, 0.5378], ["O", "4e", 0.3384, 0.0332, 0.6553]], "relaxed_in": "r²SCAN", "starting_structure": "a calculated one from the Alexandria database"}, "values": {"band_gap_eV": 2.29, "gap_type": "indirect, but nearly direct", "valence_top_at": "near k = (0.18, 0.29, 0.03)", "conduction_bottom_at": "zone-boundary point k = (0, 0.5, 0)", "least_direct_gap_eV": 2.32, "least_direct_gap_at": "near k = (0.21, 0.38, −0.13)", "sizes_of_the_largest_moments_within_atomic_spheres_μB": {"O": 0.43}}, "ground_state": {"method": "r²SCAN", "program": "dft", "energy_above_hull_meV_per_atom": 57, "band_gap_eV": 1.01, "magnetic_order": "ferromagnetic"}, "notes_on_the_results": {"notes": ["At their nearest, the two edges' k-points lie 0.30 Å⁻¹ apart.", "Both edges belong to the minority spin."]}, "run_times": {"this_property": ["HSE06 single point with band energies (28 atoms, 24 k-points, bands at 7 k-points, spin-polarised): 69 s on 16 vCPUs (Intel Xeon)."]}}